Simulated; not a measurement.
{"formula": "Dy2Cr2C3", "space_group": "C2/m", "property": "plasma frequency and Fermi velocity", "method": {"name": "r²SCAN", "program": "Our DFT code and BoltzTraP2 26.3.1", "known_error": "In our tests on 28 metals, its plasma frequencies missed the measured ones by 13% in the median and were mostly too high, most of all in the magnets Fe and FeSn, at 1.7 and 2.6 times the measured."}, "notes": ["BoltzTraP2 interpolated the bands from 808 irreducible k-points. The sums over the Fermi surface are at 300 K, without spin–orbit coupling. The plasma frequency is Drude's, unscreened. All electrons are taken to have one mean free path λ, which isn't calculated. Correlations that make electrons heavier are left out.", "These are the figures of the magnetic order that is given, and can change much with that order.", "The remaining notes are on the crystal's structure and ground state.", "Dy is calculated as trivalent, with its 4f electrons held in the core, so their moment and levels are left out. Its PAW file is pslibrary's, regenerated with an added f projector that was set by agreement with VASP.", "r²SCAN can give a metal moments that are too large, or that the real one lacks, and can choose the wrong order."], "structure": {"cell": {"a": 10.382, "b": 3.387, "c": 5.54, "beta": 105.72}, "sites": [["Dy", "4i", 0.3944, 0, 0.6828], ["Cr", "4i", 0.1563, 0, 0.8901], ["C", "2a", 0, 0, 0], ["C", "4i", 0.2869, 0, 0.2287]], "relaxed_in": "r²SCAN", "starting_structure": "a calculated one from the Materials Project"}, "values": {"plasma_frequency_eV": 2.17, "rms_fermi_velocity_1e5_m_per_s": 2.49, "resistivity_times_mean_free_path_1e-16_ohm_m2": 27.0, "lowest_plasma_frequency_eV": 1.57, "highest_plasma_frequency_eV": 2.97, "resistivity_times_mean_free_path_along_best_axis_1e-16_ohm_m2": 14.7, "resistivity_times_mean_free_path_along_worst_axis_1e-16_ohm_m2": 52.1}, "ground_state": {"method": "r²SCAN", "program": "our DFT code", "energy_above_hull_meV_per_atom": 0, "magnetic_order_without_4f_moments": "antiferromagnetic"}, "notes_on_the_results": {"notes": ["The plasma frequency is 2.97 eV along b, 1.69 at 4° from the normal to the ab plane and 1.57 at 4° from a, with a root mean square of 2.17. On their own k-mesh, these sums have 0.39 states per eV and atom at the Fermi level.", "The resistivity times λ is 14.7 × 10⁻¹⁶ Ω m² along b, 41.7 at 4° from the normal to the ab plane and 52.1 at 4° from a, with a harmonic mean of 27.0."]}, "run_times": {"this_property": ["Our DFT code, r²SCAN single point with band energies, 6 runs (14 atoms, 486 k-points, spin-polarised): from 26 s (bands at 112 k-points) to 38 s (bands at 320 k-points) on 16 vCPUs (AMD EPYC), summing to 3.4 min.", "BoltzTraP2, band interpolation and Boltzmann transport, 3 runs (14 atoms): from 4 s (14 bands, 299 irreducible k-points) to 5 s (14 bands, 808 irreducible k-points) on 4 vCPUs (AMD EPYC), summing to 14 s.", "Together these used 55 vCPU-minutes."]}}